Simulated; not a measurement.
{"formula": "K2PS5", "space_group": "P-1", "property": "refractive index and optical absorption", "method": {"name": "r²SCAN+rVV10 by independent particles, moved to HSE06's gap, without excitons, local fields, phonons or spin–orbit coupling", "program": "dft", "known_error": "In our tests on 54 crystals with direct gaps over 1.2 eV, it missed the refractive index measured below the gap by 3% on average, while Abbe numbers were about a quarter too high, and absorption near the edge was often only half the measured."}, "notes": ["Local fields, which are strong in a molecule or a molecular ion, would lower the index most along its bonds, and can halve the birefringence.", "The onsets share the error of HSE06's gap. In our tests on 150 semiconductors to which it gave 1 to 4 eV, HSE06 missed the measured gap by 0.3 eV on average, and was up to about 1 eV too narrow in ionic ones.", "Coordinates of k are in the reciprocal axes of the conventional cell.", "The remaining notes are on the crystal's structure and ground state.", "The gap in r²SCAN+rVV10 is typically 20 to 30% too narrow, by our tests."], "structure": {"cell": {"a": 6.747, "b": 6.804, "c": 9.197, "alpha": 88.17, "beta": 87.66, "gamma": 84.27}, "sites": [["K", "2i", 0.2034, 0.361, 0.3719], ["K", "2i", 0.2361, 0.7808, 0.9798], ["P", "2i", 0.2325, 0.3011, 0.7887], ["S", "2i", 0.0016, 0.1851, 0.7059], ["S", "2i", 0.2408, 0.2896, 0.0085], ["S", "2i", 0.2946, 0.5523, 0.6851], ["S", "2i", 0.4067, 0.905, 0.4475], ["S", "2i", 0.4919, 0.0839, 0.7618]], "relaxed_in": "r²SCAN+rVV10", "starting_structure": "a guess, made by putting other elements into another crystal's structure, and relaxing or resizing it with learned potentials"}, "values": {"refractive_index_at_long_wavelengths": 2.07, "electronic_permittivity": 4.28, "refractive_index_at_589_nm": 2.16, "refractive_index_at_589_nm_by_polarisation": {"at 37° from b": 2.03, "at 28° from a": 2.12, "at 15° from c": 2.33}, "birefringence_at_long_wavelengths": 0.249, "birefringence_at_589_nm": 0.298, "abbe_number": 15, "onset_of_direct_absorption_at_1_per_μm_eV": 3.17, "onset_above_band_gap_eV": 0.1, "onset_of_direct_absorption_at_10_per_μm_eV": 3.7, "direct_absorption_at_589_nm_per_μm": 0, "efficiency_of_an_ideal_solar_cell_0.5_μm_thick_by_direct_absorption_percent": 3.1}, "ground_state": {"method": "r²SCAN+rVV10", "program": "dft", "energy_above_hull_meV_per_atom": 0, "magnetic_order": "none"}, "notes_on_the_results": {"notes": ["Every transition is moved up by 0.75 eV, which makes the least direct gap 3.07 eV, as in HSE06. That is also its band gap.", "The transition across r²SCAN+rVV10's least direct gap, at the zone-boundary point k = (0, 0, 0.5), is weak: its Kane energy 2|p|²/m is 0.18 eV, as a mean over polarisations. The first transition at that point whose mean Kane energy is 1 eV or more lies 2.01 eV higher.", "Some polarisation reaches 1 per μm at 3.09 eV, and at 3.39 eV all of them do, a spread of 0.30 eV. The first polarisation lies at 36° from a and the last at 42° from a, 54° apart.", "Up to 10 eV, the mean ε₂, smoothed by 0.1 eV, has peaks of 1.2 at 3.7 eV, 4.9 at 5.3 eV, 5.6 at 7.5 eV and 6.3 at 9.3 eV.", "Sunlight (AM1.5G) offers 1.5 mA/cm² above the band gap of 3.07 eV, of which a film 500 nm thick on a mirror, with no reflection at its front, absorbs 1.2. With only the radiative loss of a perfect absorber with that gap, a film's efficiency would be 3.1%."]}, "run_times": {"this_property": ["HSE06 single point with band energies (16 atoms, 24 k-points, bands at 5 k-points): 14 s on 16 vCPUs (AMD EPYC).", "r²SCAN+rVV10 single point with independent-particle optics (16 atoms, 48 k-points, 129 bands, k·p interpolation between the k-points): 37 s on 16 vCPUs (Intel Xeon).", "r²SCAN+rVV10 single point with independent-particle optics (16 atoms, 48 k-points, 1 k-point for the optics, 29 empty bands): 28 s on 16 vCPUs (Intel Xeon).", "Together these used 21 vCPU-minutes."]}}